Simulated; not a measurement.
{"formula": "Ca2Ni16Ga", "space_group": "R3m", "property": "magnetic ground state among collinear orders", "method": {"name": "r²SCAN", "program": "dft", "known_error": "On metals of V to Ni other than oxides and halides in our tests, it told rightly whether a magnet has a net moment or is an antiferromagnet in 82 of 96, made strong magnets' net moments 14% too large on average, and gave moments to 13 of 22 that have no magnetic order. Its competing phases and elements may have used any of our builds. Put on one zero, their energies agreed within 0.13 meV per atom in nine of ten, but about one magnetic run in fifty ended in another state."}, "notes": ["The moments are spins alone, and a site's is that within a sphere whose radius is about 0.4 of its atom's shortest bond.", "A label such as Ca1 counts that element's sites, in the structure's order.", "Moments that are too large can reverse the polarisation's sign, as they do in iron.", "In our tests r²SCAN made most magnetic metals' net moments too large, a few by over half. A weak moment can be several times too large, and even a large one may not be real."], "caution": "Some of these results are doubtful; see the notes after them.", "values": {"magnetic_order": "ferromagnetic", "kind_of_order_is_decided_in_this_method": true, "net_moment_μB_per_formula_unit": 8.18, "magnetisation_T": 0.4, "site_moments_μB": {"Ca1": -0.06, "Ca2": -0.06, "Ni1": 0.49, "Ni2": 0.56, "Ni3": 0.55, "Ni4": 0.61, "Ni5": 0.65}, "spin_polarisation_at_fermi_level_percent": -67, "list_of_orders": [{"order": "parallel spins", "energy_meV_per_magnetic_atom": 0}, {"order": "spins opposed in half of the Ni3–Ni5 pairs at 2.36 Å and none of the Ni4–Ni5 pairs at 2.47 Å (0.3 to 0.6 μB on Ni)", "energy_meV_per_magnetic_atom": 37}, {"order": "spins opposed in half of the Ni3–Ni5 pairs at 2.36 Å and all of the Ni4–Ni5 pairs at 2.47 Å (0.2 to 0.6 μB on Ni)", "energy_meV_per_magnetic_atom": 38}]}, "structure": {"cell": {"a": 8.269, "c": 12.001}, "sites": [["Ca", "3a", 0, 0, 0], ["Ca", "3a", 0, 0, 0.3089], ["Ni", "3a", 0, 0, 0.5539], ["Ni", "9b", 0.1646, 0.8354, 0.8302], ["Ni", "9b", 0.1663, 0.8337, 0.4848], ["Ni", "9b", 0.1688, 0.8312, 0.1396], ["Ni", "18c", -0.0003, 0.2926, 0.6509], ["Ga", "3a", 0, 0, 0.7487]], "relaxed_in": "r²SCAN", "starting_structure": "a calculated one from the Alexandria database"}, "ground_state": {"method": "r²SCAN", "program": "dft", "energy_above_hull_meV_per_atom": 29}, "notes_on_the_results": {"notes": ["By their coarse meshes of k-points, the list's energies can be several meV off.", "The polarisation is averaged over about 0.1 eV, and is negative since it favours the minority spin.", "This is the lowest state found from 28 collinear starts. The list's distances and energies, per Ni, are from rougher runs with fewer k-points, on the structure relaxed from parallel spins. With the two compared states relaxed and with the full k-points, the best other state lies 35 meV per Ni higher. The list leaves out the state without moments, which lies at +47."]}}